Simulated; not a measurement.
{"formula": "Mg2CoGe2", "space_group": "C2/m", "property": "magnetic moments under pressure", "method": {"name": "r²SCAN, from cells of slightly less and more volume with the shape and atoms relaxed, at 0 K", "program": "dft", "known_error": "In our tests of r²SCAN on three strongly magnetic metals, the net moment's fall with pressure was within 12% of the measured one in two of them, but three times too small in YFe₂, and in 29 crystals whose d ln m/d ln V was 1 or more, another meta-GGA found no magnetic order in half, and typically differed by a factor of two in the rest."}, "notes": ["The remaining notes are on the crystal's structure and ground state.", "r²SCAN puts the magnetic metals Cr, Fe and Co too low in energy beside many of their compounds, so one that has been made can seem unstable, most of all where that element is among its competing phases."], "caution": "The crystal's structure or ground state is in some doubt; see the notes after the results.", "structure": {"cell": {"a": 9.815, "b": 4.061, "c": 9.539, "beta": 118.43}, "sites": [["Mg", "4i", -0.0012, 0, 0.1699], ["Mg", "4i", 0.1885, 0, 0.6044], ["Co", "4i", 0.2757, 0, 0.1314], ["Ge", "4i", 0.3506, 0, 0.932], ["Ge", "4i", 0.4871, 0, 0.6267]], "relaxed_in": "r²SCAN", "starting_structure": "a calculated one from the Alexandria database"}, "values": {"log_moment_slope_with_log_volume": 9.11, "hydrostatic_bulk_modulus_GPa": 79.8}, "ground_state": {"method": "r²SCAN", "program": "dft", "energy_above_hull_meV_per_atom": 68, "magnetic_order": "antiferromagnetic"}, "notes_on_the_results": {"notes": ["With 2% less and more volume (steps of 0.02 in ln V), and the shape and atoms relaxed, in the same magnetic order, the pressure changes by +1.66 and −1.54 GPa, which is a bulk modulus of 79.8 GPa. Each 1% of volume changes a by 0.35%, b by 0.33% and c by 0.36%, and the angles too.", "The integral of the spin density's size, which is 0.17 μB per atom, changes by −20.98% when squeezed and by +15.45% when stretched, so d ln m/d ln V is 9.11.", "The remaining notes are on the crystal's structure and ground state.", "DFT often gives a metal weak moments that the real one lacks, so this one's may not be real."]}, "run_times": {"this_property": ["r²SCAN relaxation in a fixed cell, 10 runs (20 atoms, 300 k-points, spin-polarised): from 79 s (2 steps) to 3.4 min (4 steps) on 16 vCPUs, summing to 23 min."]}}